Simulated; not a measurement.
{"property": "capture of carriers at a defect's level", "host": "zinc-blende GaAs", "formula": "GaAs", "space_group": "F-43m", "defect": "N on a site of As next to Se on a site of As", "symbol": "N_As–Se_As", "level": "(0/-1)", "series": ["Capture at the levels of N_As–Se_As in zinc-blende GaAs", "Capture at the (0/-1) level of N_As in zinc-blende GaAs, alone and with a neighbouring defect", "Capture at the (0/-1) level of Se_As in zinc-blende GaAs, alone and with a neighbouring defect"], "method": "Every value is calculated by DFT, and not measured, in our plane-wave PAW DFT code. Each is under its method's name: the screened hybrid HSE06; DD-r²SCAN, which is r²SCAN with a share of 1/ε∞ = 0.086 of unscreened exact exchange; the middle-range hybrid HISS; or plain r²SCAN, whose gap is too narrow. The cell has 216 sites, on r²SCAN's lattice, with one mean-value k-point and smooth cutoffs centred on 480 eV (HSE06 and HISS) and 510 eV (DD-r²SCAN and r²SCAN). The defect's runs and the band edges take large frozen cores for As. Each charge's start came from a search of many sites, shapes and spins in r²SCAN and HSE06, on an earlier build. HSE06 relaxed those starts. To find two states that a downhill path joins, one charge's structure is then given the other charge and relaxed. Each method relaxed both states at those spins, and followed each along the line through the minima, with closed shells kept unpolarised. Lower electronic states were searched for at both minima's structures, and not at the other points. The points take a looser SCF tolerance than the default, which moved a test's energy by under 0.2 meV. Where the carrier leaves its orbital on the defect, the difference of the two curves is extended as a straight line. Levels have Kumagai and Oba's correction (Phys. Rev. B 89, 195205), and count from that method's own band edges. The ions beyond the cell are added, as a second vibration that a point charge displaces, to the relaxation energies, Huang–Rhys factors, light, barriers and cross-sections. Cross-sections follow Alkauskas, Yan and Van de Walle (Phys. Rev. B 90, 075202), on each method's anharmonic curves. All take HSE06's electron–phonon coupling with the bands within 26 meV of the edge, uncorrected for the cell's charge, and a point charge's Sommerfeld factor at HSE06's harmonic mean mass. That analysis is by our own code. There is no spin–orbit coupling, dispersion term, vibrational entropy or narrowing of the gap by vibrations.", "lab_check": {"result": "This kind missed most of the marks that were set before it was compared with measurements. Only its levels passed. The figures are HSE06's, mostly for Si, Ge and GaN, and no gate oxide or silicon nitride was checked.", "levels": "Passed in HSE06 and DD-r²SCAN, and missed in the other two. 55 of 57 were found, and missed by 0.13 eV on average (10% of the gap), and by up to 0.67. DD-r²SCAN's missed by 0.13, HISS's by 0.18 and r²SCAN's by 0.28. Differences within a host missed by 0.14 eV, which is 90% of their mean size, though those over 0.2 eV had the right sign in 93% of pairs. The only three in oxides (Ga₂O₃ and ZnO) were all about 0.4 eV too shallow (34 to 71% of their depth). HSE06's gaps of GaN and AlN are 8% too narrow, and the other hybrids' 5 to 16% too wide. Oxides' gaps may be further off.", "relaxation_energies": "Missed. 20 were too large by 0.17 eV on average (53% of the measured mean), as an offset and not a factor, and the other hybrids' were larger still. In GaN about 0.07 eV of that comes from how the measured ones are defined. Changes within a host were good to 28%, and those over 0.1 eV had the right sign in 96% of pairs. Ten phonon energies were 37% too low, largely as they leave out the ions beyond the cell.", "light": "Missed. All 16 energies were too low, by 0.45 eV on average (17%; DD-r²SCAN's missed by 12% and HISS's by 11%) and by up to 1.3 in ZnO, though changes over 0.2 eV within a host all had the right sign. Ten widths in GaN were within 11% on average, but their order was unreliable.", "cross_sections": "Missed badly. 30 of 44 got a value. The 16 that release under three times their relaxation energy were off by a median factor of 10, and by up to 10⁵. The other 14 were off by a median factor of about 6,000, and by up to 10¹⁰ or more, nearly all too low, as were all 7 at attractive centres.", "barriers": "Missed. The cross-sections' own had a value for only 11, which missed by 0.02 eV on average, or as much as their size. Of the 16 classical barriers on the curves, 8 were under 0.1 eV, and the rest were 0.12 to 2.3 eV. So a high barrier or a small cross-section here doesn't show that the real capture is slow."}, "known_error": "A random sample, of 69 levels of 25 defects, was repeated in HSE06 in a cell about twice as large, at one k-point. In gaps over 2 eV the levels moved by 0.3% of the gap on average, the relaxation energies by 1.5% of their mean and the barriers by 5% of theirs. In narrower gaps those were 1.3%, 7% and 27%, the last mostly in a few cases. Cross-sections typically moved under twofold, but at worst by over 10⁵ (in Ge). By the later, fuller set of those repeats, about one in nine distances between the minima, and one in seven Huang–Rhys factors, moved by 10% or more. Searching 26 crossings in all coordinates changed their barriers by about 20% of their mean, and lowered 5 by over 0.1 eV. In a small cell, VASP's HSE06 repeated 172 sums of the two relaxation energies to 0.3% of their mean in the wider gaps, and to 0.5% in the narrower. In one more it ended in another electronic state, and was 55% higher. A barrier that rests on an extended curve is rough. Searching 61 defects again, with three times the random moves, found a lower state at 7 of their 183 stable charges (4%).", "definitions": "Q is the mass-weighted distance along the straight line from the higher charge's minimum (x = 0) to the lower's (x = 1). A charge's relaxation energy is its energy at the other's structure above its own minimum. Its phonon energy is from the cell's curvature along Q about that minimum, and its Huang–Rhys factor counts the phonons in its relaxation. A barrier on the curves is the least classical energy at which the two states meet, with the carrier at its band's edge. Tunnelling or a crossing off the line can make a real activation energy far lower, and a repulsive centre's field adds to it. Marcus's is (released − λ)²/4λ, for the mean relaxation energy λ, where the two are within twofold. A capture is inverted if it releases more than the final charge's relaxation energy. Light's energies are vertical ones, between the level and that band's edge. They're given where they lie in the gap and both charges keep the carrier on the defect, and don't show that it glows. A width is at half height, for a Gaussian. It takes one vibration along the line for all those in the cell, and so is narrower than they would give wherever soft and stiff ones both take part. A cross-section is for direct capture by many phonons alone, into one final structure, and is the coefficient over √(3kT/m), with the density-of-states mass. It leaves out capture through excited or hydrogen-like states, other vibrations, Auger capture and light, so a real one can be far larger. The carrier is taken to be in its band, though many oxides trap holes by themselves. A host's atom between the sites, with an empty site beside it, has sometimes just swung aside by about 1 Å, with its bonds whole. A small v is a vacancy.", "notes_with_values_in_HSE06_unless_they_name_another_method": ["Some of these results are doubtful; see the notes after them."], "band_gap_eV": {"HSE06": 1.35, "DD-r²SCAN": 1.35, "HISS": 1.72, "r²SCAN": 0.96}, "level_above_valence_band_eV": {"HSE06": 1.21, "DD-r²SCAN": 1.13, "HISS": 1.19, "r²SCAN": 1.0}, "distance_between_the_minima_u½Å": {"HSE06": 11.9, "DD-r²SCAN": 11.93, "HISS": 11.95, "r²SCAN": 11.88}, "longest_move_of_an_atom_Å": {"HSE06": 0.92, "DD-r²SCAN": 0.93, "HISS": 0.93, "r²SCAN": 0.93}, "part_of_each_relaxation_energy_from_ions_beyond_the_cell_eV": 0.01, "states": [{"charge": 0, "net_spin_μB": 1, "structure_in_HSE06": "One Se lies on a 4-fold site of As, with 4 Ga at 2.54 to 2.68 Å. One N lies on a 4-fold site of As, with 4 Ga at 2.02 to 2.07 Å. Those two atoms are 3.96 Å apart.", "relaxation_energy_eV": {"HSE06": 0.87, "DD-r²SCAN": 0.78, "HISS": 0.77, "r²SCAN": 0.81}, "phonon_energy_meV": {"HSE06": 20, "DD-r²SCAN": 20, "HISS": 20, "r²SCAN": 20}, "Huang_Rhys_factor": {"HSE06": 42.0, "DD-r²SCAN": 39.0, "HISS": 39.0, "r²SCAN": 40.0}}, {"charge": -1, "net_spin_μB": 0, "structure_in_HSE06": "One Ga lies between the sites, with 1 N at 1.90 Å, 3 Ga at 2.49 to 3.20 Å and 2 As at 2.64 Å. One Se lies on a 4-fold site of As, with 3 Ga at 2.47 to 2.48 Å. One N lies 0.77 Å from a 4-fold site of As, with 3 Ga at 1.88 to 1.90 Å. A 4-fold site of Ga is empty, 1.37 Å from the Ga, 2.44 Å from the Se and 2.52 Å from the N.", "relaxation_is_a_rough_one_from_an_extended_curve_in": "HSE06, DD-r²SCAN, HISS and r²SCAN", "relaxation_energy_eV": {"HSE06": 1.0, "DD-r²SCAN": 1.02, "HISS": 1.45, "r²SCAN": 0.77}, "phonon_energy_meV": {"HSE06": 19, "DD-r²SCAN": 19, "HISS": 20, "r²SCAN": 18}, "Huang_Rhys_factor": {"HSE06": 53.0, "DD-r²SCAN": 54.0, "HISS": 74.0, "r²SCAN": 42.0}}], "electron_capture": {"reaction": "N_As–Se_As(0) + e⁻ → N_As–Se_As(-1)", "centre": "neutral", "energy_released_eV": {"HSE06": 0.14, "DD-r²SCAN": 0.21, "HISS": 0.53, "r²SCAN": -0.04}, "barrier_on_the_curves_eV": {"HSE06": 0.49, "DD-r²SCAN": 0.45, "HISS": 0.35, "r²SCAN": 0.52}, "Marcus's_barrier_eV": {"HSE06": 0.17, "DD-r²SCAN": 0.13, "HISS": 0.08, "r²SCAN": 0.22}, "absorbed_light_that_frees_the_carrier_eV": {"HSE06": 1.01, "DD-r²SCAN": 0.99, "HISS": 1.3, "r²SCAN": 0.77}, "direct_multiphonon_cross_section_at_300_K_cm²": {"HSE06": 1e-21, "DD-r²SCAN": 6.7e-21, "HISS": 3.1e-19, "r²SCAN": 2.5e-22}, "its_range_among_the_hybrids_in_decades": 2.5, "in_HSE06": {"coupling_eV_per_u½Å": 0.04, "coupling_taken_at": "N_As–Se_As(-1)", "Sommerfeld_factor_at_300_K": 1.0, "coefficient_at_300_K_cm³_per_s": 4.8e-14, "cross_section_cm²": {"150 K": "under 1e-24", "450 K": 3.9e-19}, "its_activation_energy_near_300_K_eV": 0.47}}, "hole_capture": {"reaction": "N_As–Se_As(-1) + h⁺ → N_As–Se_As(0)", "centre": "attractive", "energy_released_eV": {"HSE06": 1.21, "DD-r²SCAN": 1.13, "HISS": 1.19, "r²SCAN": 1.0}, "barrier_rests_on_an_extended_curve_in": "r²SCAN", "barrier_on_the_curves_eV": {"HSE06": 0.2, "DD-r²SCAN": 0.26, "HISS": 0.34, "r²SCAN": 0.06}, "Marcus's_barrier_eV": {"HSE06": 0.02, "DD-r²SCAN": 0.02, "HISS": 0.0, "r²SCAN": 0.01}, "emitted_light_eV": {"HSE06": 0.34, "DD-r²SCAN": 0.35, "HISS": 0.42, "r²SCAN": 0.19}, "its_width_at_0_K_eV": {"HSE06": 0.15, "DD-r²SCAN": 0.15, "HISS": 0.16, "r²SCAN": 0.14}, "doubts_on_the_cross_section": "In HSE06, DD-r²SCAN, HISS and r²SCAN the curves cross close to the minimum at which the coupling was taken, where a coupling that is linear in the move vanishes, so the cross-section may be off tenfold or more, mostly by being too small. An attractive centre often captures much faster through its hydrogen-like states.", "direct_multiphonon_cross_section_at_300_K_cm²": {"HSE06": 5e-16, "DD-r²SCAN": 2e-16, "HISS": 3.6e-17, "r²SCAN": 1.1e-14}, "its_range_among_the_hybrids_in_decades": 1.1, "in_HSE06": {"coupling_eV_per_u½Å": 0.038, "coupling_taken_at": "N_As–Se_As(-1)", "Sommerfeld_factor_at_300_K": 4.5, "coefficient_at_300_K_cm³_per_s": 7.7e-09, "cross_section_cm²": {"150 K": 7.3e-17, "450 K": 1.6e-15}, "its_activation_energy_near_300_K_eV": 0.08}}, "agreement_between_methods": {"the_level_lies": {"in the gap's upper half": "HSE06, DD-r²SCAN and HISS", "outside the gap": "r²SCAN"}, "the_lower_barrier_on_the_curves_is": {"the hole's": "HSE06, DD-r²SCAN and r²SCAN", "neither, within 0.05 eV or both too high": "HISS"}, "the_electron's_capture_is": {"not inverted": "HSE06, DD-r²SCAN, HISS and r²SCAN"}, "the_hole's_capture_is": {"inverted": "HSE06, DD-r²SCAN, HISS and r²SCAN"}, "range_of_λ_among_the_hybrids_as_percent_of_its_mean": 21}, "atoms_in_HSE06": {"orbital_that_takes_the_carrier": "By Löwdin's projections at x = 0.5 and one k-point, which can make like atoms differ, it has 19% on Ga4 (mostly p), 14% on N1 (mostly p) and 10% on Ga1 (mostly p), and 16% on the half of the atoms that is furthest from the defect.", "bonds_and_near_distances_that_change_most_Å_from_0_to_-1": ["Ga4–N1 2.073 → 3.269", "Ga1–Se1 2.681 → 3.589", "Ga1–Ga4 3.280 → 2.486", "Ga3–N1 2.056 → 1.881", "Ga2–N1 2.056 → 1.882", "Ga1–As3 2.500 → 2.637"], "columns": "atom | place at x = 0, in Å from the defect's middle | move to x = 1, in Å | moments at x = 0 and 1, in μB | Bader charges likewise", "nearest_atoms": ["Se1 | 1.40 -1.40 0.00 | 0.04 -0.04 -0.01 | 0.01 0.00 | -0.86 -0.80", "N1 | -1.40 1.40 0.00 | 0.37 -0.37 -0.60 | 0.06 0.00 | -1.53 -1.59", "Ga1 | -0.28 0.28 1.25 | -0.65 0.65 0.04 | 0.06 0.00 | 1.05 0.87", "Ga2 | -0.20 2.58 -1.18 | 0.09 -0.12 -0.22 | 0.06 0.00 | 0.99 1.12", "Ga3 | -2.58 0.20 -1.18 | 0.12 -0.09 -0.22 | 0.06 0.00 | 0.99 1.12", "Ga4 | -2.60 2.60 1.19 | -0.06 0.06 0.52 | 0.06 0.00 | 0.98 0.58", "Ga5 | 2.90 0.01 -1.48 | 0.00 -0.08 0.02 | 0.00 0.00 | 0.86 0.88", "Ga6 | -0.01 -2.90 -1.48 | 0.08 0.00 0.02 | 0.00 0.00 | 0.86 0.88", "Ga7 | 2.90 -2.90 1.45 | -0.01 0.01 -0.09 | 0.01 0.00 | 0.86 0.88", "As1 | -1.40 4.15 2.75 | 0.00 0.18 0.21 | 0.01 0.00 | -0.82 -0.83", "As2 | -4.15 1.40 2.75 | -0.18 -0.01 0.21 | 0.01 0.00 | -0.82 -0.83", "As3 | -1.38 -1.38 2.75 | -0.01 0.12 -0.07 | 0.02 0.00 | -0.81 -0.80"]}, "curves_in_HSE06": {"columns": "x | Q in u½Å | the cell's energy in eV above its own minimum, of N_As–Se_As(0) | of N_As–Se_As(-1). Brackets mark a point that the curve leaves out, as one charge's electrons are changing their state there or before it, and a dash one that wasn't obtained.", "points": ["-0.45 | -5.30 | 2.665 | (3.147)", "-0.35 | -4.21 | 1.451 | (1.936)", "-0.25 | -3.00 | 0.632 | (1.121)", "-0.17 | -2.05 | 0.262 | (0.753)", "0.00 | 0.00 | 0.000 | (0.489)", "0.12 | 1.49 | 0.085 | (0.560)", "0.25 | 2.97 | 0.251 | (0.699)", "0.38 | 4.46 | 0.388 | (0.780)", "0.50 | 5.95 | 0.467 | 0.726", "0.62 | 7.44 | 0.509 | 0.542", "0.75 | 8.92 | 0.553 | 0.298", "0.88 | 10.41 | 0.650 | 0.087", "1.00 | 11.90 | 0.852 | 0.000", "1.16 | 13.85 | 1.338 | 0.183", "1.29 | 15.39 | (1.808) | 0.609", "1.44 | 17.15 | – | 1.394", "1.60 | 19.06 | – | 2.583"]}, "host_crystal": {"primitive_cell_Å": ["2.8340 -2.8341 0.0000", "-2.8340 0.0000 -2.8340", "2.8340 2.8341 0.0000"], "supercell_matrix": [[3, 6, 3], [3, 0, 3], [3, 0, -3]], "nearest_image_Å": 17, "means_over_directions_in_r²SCAN": {"optical_permittivity": 11.67, "static_permittivity": 13.6, "mean_longitudinal_optical_phonon_meV": 36}, "masses_of_one_band_and_valley_in_HSE06": {"electron": {"density_of_states": 0.061, "harmonic_mean": 0.061}, "hole": {"density_of_states": 0.58, "harmonic_mean": 0.13}}}, "notes_on_the_results": {"notes_with_values_in_HSE06_unless_they_name_another_method": ["This N_As–Se_As(0) lies 0.03 eV above the lowest that was found at that charge, though at one k-point that may only reflect how it's turned. The level between the two charges' lowest states is at 1.24 eV from the valence band's edge.", "N_As–Se_As(0) is never the lowest charge (a negative U), by at least 0.08 eV: +1 and -1 are equal at 1.32 eV from the valence band's edge.", "In HSE06, DD-r²SCAN, HISS and r²SCAN an atom moves by over 0.6 Å, so one straight vibration describes the change only roughly.", "In r²SCAN the level lies outside the gap, so one of the two charges would give up its carrier to a band.", "In this host bonds that should be equal can come out slightly unequal. "]}, "run_times": ["HSE06 relaxation and search for lower electronic states in our DFT code, 3 runs (216 atoms): 55 to 77 s each on one H100.", "HSE06 in our DFT code: both charges' relaxations, the points of both curves, and the searches for lower electronic states (216 atoms): 599 s on one H100.", "HSE06 relaxation of the perfect supercell, and band edges in the primitive cell, in our DFT code (216 atoms): 14 s on one H200.", "HSE06 electron–phonon couplings with the band edges in our DFT code (216 atoms): 218 s on one H100.", "DD-r²SCAN in our DFT code: both charges' relaxations, the points of both curves, and the searches for lower electronic states (216 atoms): 703 s on one H100.", "DD-r²SCAN relaxation of the perfect supercell, and band edges in the primitive cell, in our DFT code (216 atoms): 17 s on one H100.", "HISS in our DFT code: both charges' relaxations, the points of both curves, and the searches for lower electronic states (216 atoms): 750 s on one H100.", "HISS relaxation of the perfect supercell, and band edges in the primitive cell, in our DFT code (216 atoms): 37 s on one H100.", "r²SCAN in our DFT code: both charges' relaxations, the points of both curves, and the searches for lower electronic states (216 atoms): 4,603 s on 32 vCPUs (Intel Xeon 6975P-C).", "r²SCAN relaxation of the perfect supercell, and band edges in the primitive cell, in our DFT code (216 atoms): 69 s on 32 vCPUs (AMD EPYC 9755)."]}